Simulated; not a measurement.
{"formula": "YHf2Ga4", "space_group": "I4/mmm", "property": "Bader charges", "method": {"name": "r²SCAN, with Bader's analysis of the density", "program": "our DFT code", "known_error": "In our tests on over 100 crystals, our DFT code's and VASP's mean charges of an element differed by 0.01 e in the median, and by about 0.3 e at most, in perchlorates, where our DFT code's match a calculation with all the electrons."}, "notes": ["A Bader charge is not an oxidation state: in a salt it's usually smaller, and in an alloy it also counts how the atoms share the space.", "Our own script averages the atoms' charges, and gives any maximum of the density on a bond between two like atoms of a non-metal or metalloid to those atoms.", "Electrons between the atoms, as in an electride, count as an atom's unless the density has a maximum there.", "The values leave out spin–orbit coupling."], "structure": {"cell": {"a": 6.815, "c": 5.838}, "sites": [["Y", "2a", 0, 0, 0], ["Hf", "4d", 0, 0.5, 0.25], ["Ga", "8h", 0.3067, 0.3067, 0]], "relaxed_in": "r²SCAN", "starting_structure": "a calculated one from the Alexandria database"}, "values": {"mean_charges_e": {"Y": 1.6, "Hf": 1.04, "Ga": -0.92}, "mean_basin_volumes_Å3": {"Y": 16.5, "Hf": 16.8, "Ga": 21.4}}, "ground_state": {"method": "r²SCAN", "program": "our DFT code", "energy_above_hull_meV_per_atom": 116, "magnetic_order": "none"}, "run_times": {"this_property": ["Our DFT code, r²SCAN single point with Bader charges (7 atoms, 9×9×9 k-mesh): 32 s on 4 vCPUs (Intel Xeon)."]}}